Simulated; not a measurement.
{"formula": "HgSe", "space_group": "F-43m", "property": "dilute substitutional solute", "of": {"solute": "Cu"}, "method": {"name": "r²SCAN+rVV10 supercell, relaxed in a fixed cell and corrected for its strain", "program": "dft", "known_error": "In pure non-magnetic metals, plain r²SCAN missed 22 measured heats of solution by 0.13 eV on average and up to 0.5, 32 changes of volume by 0.6 Å³ and up to 3.8, with transition metals' the worst, and 18 bindings with a vacancy by 0.07 eV and up to 0.2, and all three heats at saturation were 0.3 to 0.7 eV too high; no compound was checked."}, "notes": ["One atom of Cu took the place of one of Hg or Se in a supercell of 54 atoms that repeats every 13.0 Å, and the atoms were relaxed in the fixed cell. Each of two unlike sites was calculated.", "The values leave out spin–orbit coupling.", "The remaining notes are on the crystal's structure and ground state.", "A real form can lie above another if it is made at high pressure or temperature. DFT can also misrank two forms, as r²SCAN puts rutile above anatase, and hcp Co above bcc."], "caution": "Some of these results are doubtful; see the notes after them.", "values": {"replaces": "Hg", "heat_of_solution_from_its_element_eV": -0.04, "chemical_potential_of_the_replaced_atom_for_that_heat_from_its_element_eV": -0.46, "heat_of_solution_at_saturation_eV": 0.33, "change_of_volume_Å3_per_solute_atom": -23.5}, "structure": {"cell": {"a": 6.145}, "sites": [["Hg", "4a", 0, 0, 0], ["Se", "4c", 0.25, 0.25, 0.25]], "relaxed_in": "r²SCAN+rVV10", "starting_structure": "a measured one from the Crystallography Open Database"}, "ground_state": {"method": "r²SCAN+rVV10", "program": "dft", "energy_above_hull_meV_per_atom": 24, "magnetic_order": "none"}, "notes_on_the_results": {"notes": ["Its heat of solution on Hg is −0.04 eV, counted from fcc Cu (space group Fm-3m), so dissolving it gives off heat. That is for the growth of the host that favours the solute most, with a chemical potential, counted from the element at 0 K, of −0.46 eV for Hg, in equilibrium with elemental Se. The heat would be 1.86 eV on Se, in the growth that favours each. So those differences needn't be site preferences. The Cu prefers the site of Hg to that of Se by 2.36 eV where the host is grown poorest in Hg, and the site of Hg to that of Se by 1.45 eV where it is poorest in Se. At saturation the heat on Hg is 0.33 eV, with chemical potentials, counted from the elements at 0 K, of −0.16 eV for Cu and −0.24 eV for Hg, in equilibrium with solid CuSe from our own calculations. That heat depends on how stable solid CuSe really is, for which only a predicted structure was used. The higher the heat at saturation, the less dissolves.", "With the Cu on Hg, relaxing moves the nearest atoms: 4 Se by 0.24 Å inwards. The Cu stays on the site, and as nearest neighbours has 4 Se at 2.42 Å. By the cell's stress and the host's bulk modulus, each atom of Cu would shrink the crystal by 23.5 Å³, or 81% of a mean atom's volume. For the fixed cell's strain, 0.04 eV has been taken off its energy there. For a large misfit, larger cells changed the heats by up to 0.2 eV in our three tests, and may change them by more. The Cu has next to no moment.", "With the Cu on Se, a check fails. Of the 37 atoms over 5.1 Å away, it moves 1 by more than the 0.5 Å that is allowed. The largest such move is Hg's 0.71 Å, so the supercell may be too small for it, or the crystal unstable. That bears only on a much dearer site's figure.", "No site between the atoms was calculated. Each cell was relaxed again after the Cu had been pushed 0.3 Å off its place, so that no symmetry could hold it. That lowered the cell's energy by 0.60 eV for the lone Cu on Se, and the results above are for that form. A lower form may still have been missed. Zero-point motion and the entropy of vibrations are left out.", "Only the neutral solute was calculated. The host's bands only touch or overlap slightly, so the real crystal may have a gap, and a charged solute may then cost less.", "The remaining notes are on the crystal's structure and ground state.", "The crystal lies 24 meV per atom above another structure of this formula, one from the Materials Project in space group P3_221.", "The ground state's bands, in r²SCAN+rVV10, touch or overlap only slightly, and that functional can close a real gap."]}, "run_times": {"this_property": ["Choice of a supercell: 4 s on 16 vCPUs (AMD EPYC).", "r²SCAN+rVV10 single point, 3 runs (2 atoms, 15×15×15 k-mesh): 6 s each on 4 vCPUs (AMD EPYC), summing to 18 s.", "r²SCAN+rVV10 single point, 6 runs (54 atoms): from 35 s (2×2×2 k-mesh, spin-polarised) to 6.6 min (5×5×5 k-mesh) on 16 vCPUs (AMD EPYC), summing to 12 min.", "r²SCAN+rVV10 relaxation in a fixed cell, 7 runs (54 atoms, 2×2×2 k-mesh): from 22 s (4 steps) to 3.6 min (18 steps) on 16 vCPUs (AMD EPYC), summing to 7.5 min.", "Together these used 5.1 vCPU-hours.", "Its runs, timed or not, include those on the perfect crystal, but not any shared ones behind its elements' energies and its competing phases."]}}